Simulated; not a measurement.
{"material": "amorphous SiO₂/largely crystalline HfO₂ with an oxide layer of 75% Nb and 25% Sr", "family": "dipole layers between amorphous silica and largely crystalline hafnia", "design": {"dopant": "Sr", "codopant": "Nb", "share": 75}, "added_cations_1e14_per_cm2": {"Nb": 5.44, "Sr": 1.81}, "method": "Learned potentials made this structure. NEP89 quenched the two films, and PET-MAD relaxed them, and then, with every mass set to 25 u, melted the middle of the stack at 5000 K, held it at 3200 K for 4.5 ps, cooled it to 1400 K in 9 ps and then to 100 K, and relaxed it. r²SCAN at 500 eV (PAW, Γ point, dipole correction) then relaxed it for up to 12 steps, towards 0.12 eV/Å. Atoms tagged 0 stayed where the potentials put them, and those tagged 2 moved as one body. The undoped stacks' and crystalline oxides' values were calculated beforehand in the DFT code, with the same PAW files. A threshold shift is the vacuum step of a blank, which is the same stack with a layer of HfO₂, less this stack's.", "check_against_measurements": "This method missed its check: for six elements, differences between mean shifts were 0.32 V off, where 0.25 was allowed and predicting no change gives 0.44. That supports a large change's direction, and not its size. The other quantities are unchecked. No measured shift was compared for Nb. Measured with Sr alone, in other stacks: the most negative of five caps of unknown dose (Kirsch et al., Applied Physics Letters, 2008), whose shifts were 0.25 to 0.6 V in size (Sivasubramani et al., VLSI Symposium 2007).", "limits": "There is no silicon channel, gate metal or fixed charge, and the layer was put at the interface by hand. The potentials have no explicit long-range electrostatics. PET-MAD's energies favour large dipoles more than r²SCAN's do, so it probably exaggerates differences between layers. The slab's free faces can set its gap. The melt's height is fixed by an assumed volume for each oxide, which the added thickness mostly repeats.", "note": "This is one small glass. Its step scatters from glass to glass by 0.6 to 1.2 V, depending on the layer, so only the mean of many is a prediction. A state's shares are as the DFT code divides it among the atoms, and another division would give other shares.", "zero_of_the_shifts": "The blank only adds HfO₂ to HfO₂, which should shift nothing, yet its vacuum step lies 0.26 ± 0.05 V from that of the stack with no layer, for an unknown cause. So the zero of these shifts is unsure by about that much, and those from the blank were mostly more negative than the measured ones.", "threshold_shift_of_all_cells_V": {"mean": -0.516, "standard_error": 0.071, "cells": 128, "mean_from_the_stack_with_no_layer": -0.252}, "r2SCAN": {"vacuum_step_hafnia_less_silica_eV": -1.92, "slab_gap_eV": 3.203, "highest_filled_state_shares": {"O": 0.93, "Si": 0.04, "Hf": 0.0, "Nb": 0.03, "Sr": 0.0}, "lowest_empty_state_shares": {"O": 0.33, "Si": 0.0, "Hf": 0.07, "Nb": 0.6, "Sr": 0.0}, "threshold_shift_V": 0.143, "largest_force_left_eV_per_angstrom": 0.119, "dopants": {"Nb": {"effective_coordination_number": 4.3, "oxygen_bond_angstrom": 1.89, "share_of_its_oxygens_on_Si": 0.42, "share_of_its_oxygens_on_Hf": 0.46}, "Sr": {"effective_coordination_number": 6.35, "oxygen_bond_angstrom": 2.586, "share_of_its_oxygens_on_Si": 0.33, "share_of_its_oxygens_on_Hf": 0.75}}, "Si_O_Si_bridges": 41, "oxygens_on_one_Si": 15, "O_O_bonds": 0}, "structure_from_the_learned_potentials": {"cell_angstrom": [10.5, 10.5, 30.0], "elements": "O O Si O Si Si Si O O O O Si O O O O O O O Si O Si O Si O Si Si O O Si O Si O O O O O Si O O Si O Si Si O O Si O O O O Si Si O O O Si O Si O O O O O O O O Si O Si Si O O O O O Hf O O Hf Hf Hf O O Hf O O O O O Hf O O Hf Hf Hf Hf O O O O O Hf O Hf O O O Hf O O O O O O O Hf Hf Hf Hf Hf O Hf Hf O O O O O O Hf O O Hf O O O Hf O O Hf O O O O O Nb O O Nb O Nb O O O Nb O O Nb O Sr O O Sr O O O O Nb", "tags": "1010111001001001011010101001001001000011101110100000010011100111011000101121211111112112222112121211112112212112222211111121211111112111122111111111111111111111111111111", "positions_angstrom": [[3.924, 1.208, 9.948], [4.858, 1.587, 7.667], [4.976, 6.859, 9.551], [4.294, 5.002, 6.746], [1.02, 3.401, 11.075], [3.567, 1.857, 11.437], [3.009, 6.286, 14.155], [9.667, 4.363, 6.15], [8.791, 8.791, 8.293], [1.973, 2.168, 10.812], [9.619, 6.216, 7.813], [8.195, 3.984, 6.771], [4.213, 5.903, 10.572], [8.882, 0.385, 5.199], [7.023, 5.058, 6.415], [10.4, 3.419, 9.905], [2.601, 3.229, 5.934], [1.749, 2.899, 15.595], [7.954, 2.438, 10.589], [2.325, 1.642, 6.035], [1.567, 5.648, 14.48], [7.65, 1.052, 6.045], [6.957, 2.299, 16.298], [9.894, 7.629, 8.55], [3.148, 0.858, 16.694], [5.708, 5.776, 7.002], [1.197, 8.036, 6.274], [10.132, 5.97, 12.649], [0.794, 8.129, 7.871], [0.125, 5.529, 6.72], [4.953, 1.121, 12.205], [8.999, 10.402, 8.299], [2.305, 1.253, 7.638], [3.754, 5.326, 13.058], [0.942, 1.291, 5.292], [7.701, 0.554, 7.597], [5.988, 5.991, 8.59], [3.509, 1.893, 8.545], [7.302, 10.274, 11.402], [5.755, 7.976, 10.473], [3.492, 4.835, 11.512], [0.524, 9.231, 5.421], [7.675, 1.057, 15.549], [5.277, 1.107, 13.772], [0.222, 3.358, 12.501], [8.339, 3.732, 8.368], [10.474, 5.602, 14.224], [3.242, 3.494, 8.554], [4.696, 9.592, 7.111], [5.389, 7.23, 6.341], [7.774, 2.646, 5.992], [4.857, 0.524, 6.41], [4.173, 8.086, 7.018], [8.564, 5.036, 10.686], [3.883, 7.493, 8.512], [3.593, 0.827, 5.426], [8.795, 3.649, 9.89], [2.966, 7.836, 13.772], [9.269, 6.342, 11.32], [1.544, 5.079, 7.38], [6.196, 0.616, 5.511], [9.211, 1.164, 12.448], [4.182, 3.397, 11.468], [9.99, 7.243, 10.156], [0.556, 6.672, 5.653], [9.26, 0.36, 9.82], [1.912, 4.774, 11.154], [10.387, 0.167, 5.779], [2.803, 8.039, 6.158], [2.924, 4.26, 7.149], [8.406, 0.943, 11.068], [10.269, 0.291, 7.389], [4.968, 2.852, 21.532], [8.391, 1.074, 21.936], [6.017, 4.611, 22.978], [7.688, 10.103, 16.302], [1.742, 6.357, 23.954], [0.422, 1.259, 20.71], [7.774, 3.604, 13.333], [1.486, 6.388, 20.184], [0.28, 2.71, 16.995], [6.762, 6.282, 17.902], [4.834, 2.501, 18.502], [8.421, 8.089, 21.985], [9.427, 1.108, 23.732], [7.534, 2.963, 20.264], [0.428, 4.592, 20.734], [6.016, 1.11, 22.985], [8.213, 2.858, 24.079], [3.072, 8.109, 23.916], [6.905, 6.363, 22.359], [2.222, 6.688, 18.365], [4.964, 6.36, 21.558], [1.742, 9.854, 23.958], [4.014, 8.094, 22.095], [6.906, 2.859, 22.36], [1.485, 2.974, 20.261], [8.211, 6.352, 24.075], [7.531, 6.332, 20.24], [2.699, 1.646, 12.959], [9.99, 6.38, 19.325], [3.042, 8.219, 20.275], [9.429, 4.609, 23.719], [9.822, 9.877, 19.5], [6.735, 9.737, 18.18], [3.068, 1.106, 23.905], [10.491, 2.85, 23.016], [4.332, 10.453, 14.5], [6.906, 9.86, 22.363], [8.411, 4.625, 21.993], [2.48, 6.369, 22.088], [8.211, 9.854, 24.085], [10.49, 6.356, 23.019], [10.49, 9.854, 23.027], [6.015, 8.11, 22.986], [0.702, 4.604, 24.792], [3.974, 4.62, 22.028], [4.022, 1.121, 22.129], [4.392, 8.495, 15.056], [8.987, 4.713, 20.003], [6.773, 3.034, 18.138], [5.811, 4.596, 17.176], [9.428, 8.109, 23.728], [8.984, 8.053, 20.002], [3.07, 4.61, 23.904], [7.91, 8.078, 18.139], [2.771, 8.605, 16.418], [2.448, 9.929, 22.113], [5.0, 6.737, 18.638], [9.874, 2.92, 18.939], [3.641, 8.167, 18.3], [4.932, 9.876, 21.622], [0.702, 1.109, 24.801], [8.962, 1.163, 19.964], [8.191, 8.765, 13.967], [2.074, 9.86, 18.504], [2.941, 4.596, 20.19], [1.741, 2.855, 23.952], [0.701, 8.103, 24.799], [7.329, 9.655, 20.248], [1.302, 9.891, 20.38], [8.038, 4.664, 18.193], [0.279, 0.871, 17.271], [2.491, 2.854, 22.106], [7.181, 6.798, 15.942], [1.935, 2.817, 18.261], [6.756, 8.565, 11.988], [1.464, 0.092, 14.891], [9.976, 4.187, 14.914], [3.63, 1.11, 18.456], [4.786, 10.169, 18.807], [1.238, 9.813, 16.578], [5.672, 8.279, 13.423], [0.48, 8.1, 20.802], [9.745, 6.753, 15.078], [9.286, 2.74, 13.571], [9.189, 1.668, 15.268], [5.355, 8.69, 16.91], [8.534, 8.115, 15.562], [6.844, 0.888, 14.143], [3.505, 4.764, 17.685], [10.223, 8.833, 16.457], [2.924, 1.186, 20.247], [5.925, 4.59, 14.689], [7.556, 1.087, 18.462], [4.077, 6.269, 15.41], [4.618, 2.392, 14.595], [8.004, 7.219, 11.852], [2.753, 1.554, 14.775]]}, "structure_after_r2SCAN": {"cell_angstrom": [10.5, 10.5, 30.0], "elements": "O O Si O Si Si Si O O O O Si O O O O O O O Si O Si O Si O Si Si O O Si O Si O O O O O Si O O Si O Si Si O O Si O O O O Si Si O O O Si O Si O O O O O O O O Si O Si Si O O O O O Hf O O Hf Hf Hf O O Hf O O O O O Hf O O Hf Hf Hf Hf O O O O O Hf O Hf O O O Hf O O O O O O O Hf Hf Hf Hf Hf O Hf Hf O O O O O O Hf O O Hf O O O Hf O O Hf O O O O O Nb O O Nb O Nb O O O Nb O O Nb O Sr O O Sr O O O O Nb", "tags": "1010111001001001011010101001001001000011101110100000010011100111011000101121211111112112222112121211112112212112222211111121211111112111122111111111111111111111111111111", "positions_angstrom": [[3.825, 1.224, 9.965], [4.858, 1.587, 7.667], [4.973, 6.866, 9.541], [4.294, 5.002, 6.746], [0.917, 3.51, 11.1], [3.42, 1.927, 11.404], [2.734, 6.483, 14.079], [9.667, 4.363, 6.15], [8.791, 8.791, 8.293], [1.863, 2.298, 10.734], [9.619, 6.216, 7.813], [8.195, 3.984, 6.771], [4.206, 5.927, 10.577], [8.882, 0.385, 5.199], [7.023, 5.058, 6.415], [10.219, 3.531, 10.038], [2.601, 3.229, 5.934], [1.448, 3.12, 15.398], [7.774, 2.518, 10.552], [2.325, 1.642, 6.035], [1.298, 5.897, 14.523], [7.65, 1.052, 6.045], [6.788, 2.673, 16.18], [9.894, 7.629, 8.55], [2.747, 1.153, 16.584], [5.708, 5.776, 7.002], [1.197, 8.036, 6.274], [9.943, 6.003, 12.62], [0.794, 8.129, 7.871], [0.125, 5.529, 6.72], [4.792, 1.21, 12.185], [8.999, 10.402, 8.299], [2.305, 1.253, 7.638], [3.482, 5.474, 13.03], [0.942, 1.291, 5.292], [7.701, 0.554, 7.597], [5.988, 5.991, 8.59], [3.509, 1.893, 8.545], [7.144, 10.415, 11.333], [5.715, 8.019, 10.438], [3.35, 4.932, 11.48], [0.524, 9.231, 5.421], [7.424, 1.349, 15.493], [5.031, 1.281, 13.752], [0.243, 3.447, 12.591], [8.339, 3.732, 8.368], [10.209, 5.785, 14.227], [3.242, 3.494, 8.554], [4.696, 9.592, 7.111], [5.389, 7.23, 6.341], [7.774, 2.646, 5.992], [4.857, 0.524, 6.41], [4.173, 8.086, 7.018], [8.327, 5.166, 10.647], [3.883, 7.493, 8.512], [3.593, 0.827, 5.426], [8.631, 3.751, 9.917], [2.724, 8.025, 13.653], [9.099, 6.435, 11.297], [1.544, 5.079, 7.38], [6.196, 0.616, 5.511], [9.095, 1.3, 12.379], [4.018, 3.482, 11.523], [9.928, 7.266, 10.16], [0.556, 6.672, 5.653], [9.193, 0.426, 9.813], [1.787, 4.898, 11.07], [10.387, 0.167, 5.779], [2.803, 8.039, 6.158], [2.924, 4.26, 7.149], [8.281, 1.039, 11.003], [10.269, 0.291, 7.389], [4.539, 3.27, 21.411], [7.948, 1.478, 21.782], [5.574, 5.026, 22.866], [7.347, 10.406, 16.249], [1.3, 6.772, 23.843], [-0.013, 1.755, 20.478], [7.702, 3.792, 13.169], [1.024, 6.774, 20.06], [-0.127, 3.008, 16.784], [6.124, 6.717, 17.486], [4.465, 2.819, 18.311], [8.004, 8.591, 21.901], [8.985, 1.523, 23.621], [7.104, 3.389, 20.127], [-0.046, 4.896, 20.486], [5.573, 1.525, 22.873], [7.771, 3.273, 23.968], [2.629, 8.524, 23.804], [6.462, 6.778, 22.248], [1.742, 7.034, 18.235], [4.523, 6.781, 21.454], [1.3, 10.269, 23.846], [3.574, 8.512, 21.988], [6.463, 3.274, 22.248], [1.196, 3.402, 20.144], [7.769, 6.768, 23.963], [7.178, 6.77, 20.325], [2.503, 1.626, 12.845], [9.555, 6.792, 19.227], [2.621, 8.557, 20.164], [8.987, 5.024, 23.608], [9.3, 10.315, 19.437], [6.345, 10.032, 18.116], [2.625, 1.521, 23.794], [10.048, 3.265, 22.905], [4.14, 10.643, 14.542], [6.463, 10.275, 22.251], [7.985, 4.966, 21.891], [2.023, 6.755, 21.977], [7.768, 10.269, 23.974], [10.047, 6.771, 22.907], [10.047, 10.269, 22.916], [5.572, 8.525, 22.875], [0.26, 5.018, 24.681], [3.556, 5.048, 21.936], [3.594, 1.537, 22.028], [4.117, 8.673, 14.96], [8.477, 5.169, 19.871], [6.411, 3.446, 17.97], [5.382, 4.876, 16.874], [8.985, 8.524, 23.617], [8.523, 8.44, 19.906], [2.627, 5.025, 23.793], [7.487, 8.322, 18.001], [2.485, 8.929, 16.313], [1.982, 10.347, 21.984], [4.463, 6.896, 18.52], [9.187, 3.295, 18.491], [3.219, 8.441, 18.216], [4.483, 10.296, 21.51], [0.26, 1.524, 24.69], [8.536, 1.676, 19.779], [7.981, 9.101, 13.845], [1.653, 10.185, 18.41], [2.536, 5.006, 20.074], [1.299, 3.27, 23.841], [0.258, 8.518, 24.688], [6.775, 9.844, 20.118], [0.815, 10.32, 20.255], [7.418, 5.244, 18.146], [-0.063, 1.153, 17.138], [2.085, 3.259, 22.003], [6.776, 7.151, 15.586], [1.489, 3.178, 18.123], [6.624, 8.72, 11.958], [1.14, 0.3, 14.759], [9.716, 4.379, 14.945], [3.246, 1.445, 18.332], [4.364, 10.459, 18.586], [0.882, 10.107, 16.475], [5.441, 8.502, 13.325], [0.044, 8.519, 20.668], [9.402, 6.962, 14.978], [9.159, 2.872, 13.471], [8.961, 1.87, 15.18], [5.057, 8.734, 16.885], [8.238, 8.383, 15.43], [6.612, 1.18, 14.091], [3.052, 5.074, 17.472], [9.881, 9.081, 16.375], [2.542, 1.567, 20.116], [5.677, 4.715, 14.449], [7.018, 1.418, 18.419], [3.792, 6.506, 15.339], [4.329, 2.584, 14.498], [7.909, 7.383, 11.87], [2.45, 1.752, 14.662]]}, "run_times": ["melt and quench of 2 cells with the learned potential PET-MAD, 64 runs (169 atoms): 2,205 to 4,944 s each on 4 vCPUs (AMD EPYC, Intel Xeon).", "r²SCAN relaxation, 128 runs (169 atoms): 111 to 1,099 s each on 16 vCPUs (AMD EPYC, Intel Xeon).", "HSE06 single point, 4 runs (169 atoms): 455 to 618 s each on 16 vCPUs (AMD EPYC)."]}